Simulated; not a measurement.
{"formula": "Al2TiCl8", "space_group": "P2_1/c", "property": "refractive index and optical absorption", "method": {"name": "r²SCAN+U+rVV10 by independent particles, moved to HSE06's gap, without excitons, local fields, phonons or spin–orbit coupling", "program": "dft", "known_error": "We have no test on magnets, and in our tests on 54 other crystals with direct gaps over 1.2 eV, it missed the refractive index measured below the gap by 3% on average."}, "notes": ["In a magnet one shift for all transitions is crude, and those within an ion's own shell, which colour many such crystals, are missing. Local fields would lower the index and the absorption most for light polarised perpendicular to its chains.", "The onsets share the error of HSE06's gap. In our tests on 44 magnetic insulators of 3d metals, HSE06 missed the measured gap, mostly an edge of absorption, by 0.7 eV on average, and was usually too wide.", "The remaining notes are on the crystal's structure and ground state.", "In our tests on five chlorides and bromides, the gap in r²SCAN with a U was up to 1.5 eV too narrow.", "r²SCAN+U+rVV10 can choose the wrong magnetic order, or give one to a crystal that really has none."], "caution": "Some of these results are doubtful; see the notes after them.", "structure": {"cell": {"a": 5.976, "b": 7.565, "c": 12.585, "beta": 93.39}, "sites": [["Al", "4e", 0.3885, 0.2416, 0.4094], ["Ti", "2a", 0, 0, 0], ["Cl", "4e", 0.2433, 0.0193, 0.839], ["Cl", "4e", 0.2682, 0.2421, 0.0691], ["Cl", "4e", 0.2479, 0.7492, 0.5861], ["Cl", "4e", 0.2735, 0.0113, 0.3315]], "relaxed_in": "r²SCAN+U+rVV10 (U = 1.4 eV on Ti)", "starting_structure": "a calculated one from the Materials Project"}, "values": {"refractive_index_at_long_wavelengths": 1.7, "electronic_permittivity": 2.91, "refractive_index_at_589_nm": 1.73, "refractive_index_at_589_nm_by_polarisation": {"nearly perpendicular to the ab plane": 1.71, "along b": 1.73, "at 4° from a": 1.75}, "birefringence_at_long_wavelengths": 0.034, "birefringence_at_589_nm": 0.037, "abbe_number": 43, "onset_of_direct_absorption_at_1_per_μm_eV": 4.59, "onset_above_band_gap_eV": 1.42, "onset_of_direct_absorption_at_10_per_μm_eV": 6.55, "direct_absorption_at_589_nm_per_μm": 0, "efficiency_of_an_ideal_solar_cell_0.5_μm_thick_by_direct_absorption_percent": 0.0}, "ground_state": {"method": "r²SCAN+U+rVV10", "program": "dft", "energy_above_hull_meV_per_atom": 21, "magnetic_order": "antiferromagnetic"}, "notes_on_the_results": {"notes": ["Every transition is moved up by 0.69 eV, which makes the least direct gap 3.17 eV, as in HSE06. That is also its band gap.", "The transition across r²SCAN+U+rVV10's least direct gap is forbidden or nearly so: its Kane energy 2|p|²/m is under 0.01 eV. No transition at that point up to 3.0 eV higher has a mean Kane energy of 1 eV.", "Direct absorption that is under 1 per μm, but can still matter in a thick piece, begins at the least direct gap of 3.17 eV.", "Some polarisation reaches 1 per μm at 4.57 eV, but from 5.07 to 5.40 eV none does, and only at 5.54 eV do they all. The first polarisation lies nearly perpendicular to the bc plane and the last along c, 85° apart. In between, the strongest absorption falls back to 0.01 per μm, at 4.93 eV.", "Up to 10 eV, the mean ε₂, smoothed by 0.1 eV, has peaks of 0.41 at 5.7 eV, 0.73 at 6.7 eV, 1.3 at 7.2 eV and 3.9 at 9.6 eV.", "Sunlight (AM1.5G) offers 1.1 mA/cm² above the band gap of 3.17 eV, of which a film 500 nm thick on a mirror, with no reflection at its front, absorbs 0.0. With only the radiative loss of a perfect absorber with that gap, a film's efficiency would be 0.0%.", "A weaker band lies below the main absorption, and the onset at 1 per μm may be either's."]}, "run_times": {"this_property": ["HSE06 single point with band energies (44 atoms, 4 k-points, bands at 3 k-points, spin-polarised): 56 s on 32 vCPUs (AMD EPYC).", "r²SCAN+U+rVV10 single point with independent-particle optics (44 atoms, 48 k-points, 372 bands, k·p interpolation between the k-points, spin-polarised): 4.6 min on 16 vCPUs (AMD EPYC).", "r²SCAN+U+rVV10 single point with independent-particle optics (44 atoms, 48 k-points, 1 k-point for the optics, 97 empty bands, spin-polarised): 3.8 min on 16 vCPUs (AMD EPYC).", "Together these used 2.7 vCPU-hours."]}}